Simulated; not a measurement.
{"formula": "MgCoP2O7", "space_group": "P-1", "property": "magnetic ordering temperature, exchange couplings and magnons", "method": {"name": "r²SCAN+U (U = 2.3 eV on Co) fit to collinear orders' energies, with a classical Monte Carlo", "program": "The DFT code and UppASD 6.0.2", "known_error": "On oxides and fluorides with a U it was mostly too low, and came within a quarter of the measured ordering temperature for 7 of 9 in our first test but only 1 of 11 in a second, where it gave 0.1 to 2 times the measured one, and it was far too high for a ferromagnetic iodide."}, "notes": ["The couplings are from the energies of collinear orders, with the relaxed crystal held. 23 runs were made, in cells of up to 44 atoms. The k-meshes have 20 to 48 points.", "The magnons are from linear spin-wave theory without anisotropy.", "The Curie–Weiss temperature is much rougher than an ordering temperature, and can have the wrong sign where couplings compete.", "A coupling's neighbours are the number of such pairs that an atom of its first site has, on average.", "With the same couplings, quantum spins S would have mean-field and Curie–Weiss temperatures (S + 1)/S times as large as these classical ones.", "With a U the couplings and magnons may still be too strong. Classical spins order too low, which can hide that in the temperature.", "The remaining notes are on the crystal's structure and ground state.", "In our tests on oxides, the gap in r²SCAN with a U missed measured ones by 0.5 eV on average, and was about as often too wide as too narrow.", "r²SCAN+U can choose the wrong magnetic order, or give one to a crystal that really has none."], "values": {"neel_temperature_K": 2.2, "mean_field_temperature_K": 7.5, "curie_weiss_temperature_K": -7.9, "model_keeps_the_order": true, "magnon_bandwidth_meV": 1.2, "fastest_magnon_speed_km_per_s": 0.77, "slowest_magnon_speed_km_per_s": 0.14, "mean_spins_with_what_they_induce_μB": {"Co": 3.0}, "chief_couplings": [{"pair": "Co–Co", "distance_Å": 4.14, "neighbours": 1, "spins": "parallel", "J_meV": -0.01}, {"pair": "Co–Co", "distance_Å": 4.94, "neighbours": 1, "spins": "parallel", "J_meV": -0.06}, {"pair": "Co–Co", "distance_Å": 5.11, "neighbours": 1, "spins": "opposed", "J_meV": -1.12}, {"pair": "Co–Co", "distance_Å": 5.17, "neighbours": 1, "spins": "opposed", "J_meV": 0.0}, {"pair": "Co–Co", "distance_Å": 5.44, "neighbours": 2, "spins": "opposed", "J_meV": -0.02}, {"pair": "Co–Co", "distance_Å": 5.61, "neighbours": 1, "spins": "parallel", "J_meV": 0.0}, {"pair": "Co–Co", "distance_Å": 6.07, "neighbours": 1, "spins": "opposed", "J_meV": 0.01}, {"pair": "Co–Co", "distance_Å": 6.37, "neighbours": 2, "spins": "opposed", "J_meV": -0.39}, {"pair": "Co–Co", "distance_Å": 6.51, "neighbours": 1, "spins": "opposed", "J_meV": 0.0}, {"pair": "Co–Co", "distance_Å": 6.98, "neighbours": 2, "spins": "parallel", "J_meV": 0.0}, {"pair": "Co–Co", "distance_Å": 7.32, "neighbours": 2, "spins": "opposed", "J_meV": -0.02}]}, "structure": {"cell": {"a": 5.444, "b": 6.373, "c": 7.322, "alpha": 82.21, "beta": 86.87, "gamma": 71.97}, "sites": [["Mg", "2i", 0.1681, 0.3426, 0.3503], ["Co", "2i", 0.2476, 0.8365, 0.8041], ["P", "2i", 0.2696, 0.8043, 0.3856], ["P", "2i", 0.3064, 0.3139, 0.9077], ["O", "2i", 0.1107, 0.0448, 0.3291], ["O", "2i", 0.107, 0.6483, 0.4292], ["O", "2i", 0.1421, 0.5463, 0.8286], ["O", "2i", 0.1895, 0.1334, 0.889], ["O", "2i", 0.391, 0.3114, 0.1043], ["O", "2i", 0.4267, 0.727, 0.2051], ["O", "2i", 0.4526, 0.7835, 0.5427]], "relaxed_in": "r²SCAN+U (U = 2.3 eV on Co)", "starting_structure": "a calculated one from the Alexandria database"}, "ground_state": {"method": "r²SCAN+U", "program": "dft", "energy_above_hull_meV_per_atom": 1, "magnetic_order": "antiferromagnetic"}, "notes_on_the_results": {"notes": ["They are fitted to E = −Σ J e·e over pairs of unit vectors, so a positive J favours parallel spins. There are 12 couplings, out to 7.7 Å, which take in those of longer bonds. Of the couplings, 1 is too small to tell from none, and taken as none. The fit misses the energies by 0.00 meV per spin, where those energies span 2.0 meV per spin.", "All of one atom's couplings add up to: Co +1.93 meV. In such a sum each counts as positive where it favours this order. In the model, parallel spins lie 2.0 meV per spin above this order, with the structure held.", "In the model this order is stable against every small turn, so no spiral, canting or other order lies lower."]}, "run_times": {"this_property": ["r²SCAN+U single point, 23 runs (spin-polarised): from 17 s to 64 s (both of those: 44 atoms, 24 k-points) on 16 vCPUs (Intel Xeon), summing to 15 min.", "UppASD, classical Heisenberg Monte Carlo temperature scan with the model's ground state and spin waves (4 spins and 30 couplings per cell, supercells of some thousands of spins): 15 s on 16 vCPUs (Intel Xeon).", "Together these used 4.0 vCPU-hours."]}}